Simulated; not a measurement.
{"formula": "ScMgB", "space_group": "P-3m1", "property": "orbital make-up of the electronic states", "method": {"name": "r²SCAN, with Löwdin's projections of the states", "program": "our DFT code", "known_error": "In our tests on 61 crystals, our DFT code and VASP agreed within 0.05 eV on a centre and 1 point on a share nine times in ten, but another choice of orbitals often changes a share by 10 to 60% of itself, and typically moves a centre by 0.1 eV, or by 0.3 for an early metal's d and 0.7 for a metal's p."}, "notes": ["Our DFT code projects the states on free atoms' orbitals, made orthogonal by Löwdin's method, and our own script averages over energy, so counts and shares are approximate.", "A shell's centre is the mean energy of the middle 80% of its filled states, over all its element's atoms, and its marks are the means around their 10% and 90% points. Its count includes its share of the bonds, so a formally empty shell has one too.", "Energies are from the Fermi level, and states are counted down to −17 eV. A shell may have gaps between its marks, so its centre is a mean and needn't be a level. Weight in a distant band can pull a mark far out, and the centre too.", "Densities of states are of both spins, and are converged to about 5%, except beside narrow peaks and in dips. Those at the Fermi level are averaged over about 0.1 eV, so beside a steep edge they take in its tail.", "The rest of the states lies in shells that aren't named, such as most elements' outer s, or in no orbital, as between the atoms. Most metals' empty p shells aren't projected on, so their neighbours' counts and shares take in part of that weight.", "The d shell of Sc is wide enough to take in part of the neighbours' states, so its weight in the filled states and at the Fermi level can be too high."], "structure": {"cell": {"a": 3.173, "c": 11.478}, "sites": [["Sc", "2c", 0, 0, 0.149], ["Mg", "2d", "1/3", "2/3", 0.3862], ["B", "2d", "1/3", "2/3", 0.0004]], "relaxed_in": "r²SCAN", "starting_structure": "a calculated one from the Alexandria database"}, "values": {"filled_shells": {"Sc 3d": {"electrons_per_atom": 1.9, "centre_eV": -1.64, "lower_mark_eV": -6.0, "upper_mark_eV": -0.1}, "B 2p": {"electrons_per_atom": 2.6, "centre_eV": -3.84, "lower_mark_eV": -8.3, "upper_mark_eV": -1.4}}, "states_at_the_fermi_level_per_eV_per_atom": 0.66, "mean_states_per_eV_per_atom_in_ranges_from_the_fermi_level": {"−1.5 to 0 eV": 0.47, "−0.3 to 0 eV": 0.68, "0 to 0.3 eV": 0.56, "0 to 1.5 eV": 0.52}, "shares_at_the_fermi_level_percent": {"Sc 3d": 67, "B 2p": 7, "the rest": 27}, "states_at_the_fermi_level_per_eV_per_atom_of_its_element": {"Sc 3d": 1.32, "B 2p": 0.13}}, "ground_state": {"method": "r²SCAN", "program": "our DFT code", "energy_above_hull_meV_per_atom": 21, "magnetic_order": "none"}, "notes_on_the_results": {"notes": ["Within 1.5 eV of the Fermi level the density of states, per eV and atom and averaged over about 0.1 eV, is highest (0.73) at +1.25 eV. Within 1.5 eV of the Fermi level it is lowest (0.29) at −0.55 eV."]}, "run_times": {"this_property": ["Our DFT code, r²SCAN single point with density of states (6 atoms, 507 k-points, 3,456-point k-mesh for the density of states): 8 s on 16 vCPUs (AMD EPYC)."]}}